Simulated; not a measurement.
{"formula": "YMn4Am3O12", "space_group": "Pm", "property": "Bader charges", "method": {"name": "r²SCAN+U (U = 1.7 eV on Mn), with Bader's analysis of the density", "program": "our DFT code", "known_error": "In our tests on over 100 crystals, our DFT code's and VASP's mean charges of an element differed by 0.01 e in the median, and by about 0.3 e at most, in perchlorates, where our DFT code's match a calculation with all the electrons."}, "notes": ["A Bader charge is not an oxidation state: in a salt it's usually smaller, and in an alloy it also counts how the atoms share the space.", "Our own script averages the atoms' charges, and gives any maximum of the density on a bond between two like atoms of a non-metal or metalloid to those atoms.", "Electrons between the atoms, as in an electride, count as an atom's unless the density has a maximum there.", "The values leave out spin–orbit coupling.", "The remaining notes are on the crystal's structure and ground state.", "Nearly all the compounds of Am from which the hull is built are copies of like elements' compounds, so a missing competing phase is likelier than usual.", "A partly filled 5f shell has several states in r²SCAN, and a calculation can end in one that is up to 0.1 eV per atom above the lowest, with another gap and another ranking of the magnetic orders. In our tests against measurement, r²SCAN bound trivalent americium too weakly, by about 0.8 eV for each Am atom, and tetravalent by 0.4. So it can make americium divalent where it really isn't.", "The ground state's moments on americium are the spins alone, without the orbital moments that spin–orbit coupling brings. In trivalent americium, the usual kind, the orbital moment cancels the spin, so americium may really have no moment.", "r²SCAN puts the filled 5f levels of americium too high and the empty ones too low, which can close a gap, and then makes its magnetic order unreliable.", "r²SCAN+U can choose the wrong magnetic order, or give one to a crystal that really has none."], "caution": "The crystal's structure or ground state is in some doubt; see the notes after the results.", "structure": {"cell": {"a": 5.382, "b": 7.493, "c": 5.865, "beta": 89.88}, "sites": [["Y", "1a", -0.0008, 0, 0.0197], ["Mn", "2c", 0.0124, 0.2492, 0.4418], ["Mn", "2c", 0.5102, 0.2475, 0.9401], ["Am", "1a", 0.5222, 0, 0.5107], ["Am", "1b", 0.021, 0.5, 0.8754], ["Am", "1b", 0.5017, 0.5, 0.3693], ["O", "1a", 0.105, 0, 0.4018], ["O", "1a", 0.404, 0, 0.9129], ["O", "1b", 0.5995, 0.5, 0.9628], ["O", "1b", 0.92, 0.5, 0.4695], ["O", "2c", 0.215, 0.2912, 0.114], ["O", "2c", 0.3095, 0.2913, 0.6118], ["O", "2c", 0.7209, 0.205, 0.2621], ["O", "2c", 0.8104, 0.1989, 0.7725]], "relaxed_in": "r²SCAN+U (U = 1.7 eV on Mn)", "starting_structure": "a guess, made by putting other elements into another crystal's structure, with its cell estimated from like compounds, by learned potentials and a fit to DFT's volumes"}, "values": {"mean_charges_e": {"Y": 2.25, "Mn": 1.79, "Am": 2.1, "O": -1.31}, "mean_basin_volumes_Å3": {"Y": 12.3, "Mn": 7.7, "Am": 16.6, "O": 12.0}}, "ground_state": {"method": "r²SCAN+U", "program": "our DFT code", "energy_above_hull_meV_per_atom": 17, "magnetic_order": "ferrimagnetic", "kind_of_order_is_decided_in_this_method": false}, "notes_on_the_results": {"notes": ["The remaining notes are on the crystal's structure and ground state.", "The crystal comes out as a metal with its U, which suits insulators: a U favours moments, and an order of charges or orbitals that would open a gap can be missed.", "Spin–orbit coupling takes the ground state's density of states at the Fermi level from 0.03 to 0.23 per eV per atom."]}, "run_times": {"this_property": ["Our DFT code, r²SCAN+U single point with Bader charges (20 atoms, 392 k-points, spin-polarised): 3.9 min on 16 vCPUs (Intel Xeon)."]}}